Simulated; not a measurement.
{"reaction": "Co(allyl)(CO)3 → Co(allyl)(CO)2 + CO", "what": "Loss of CO from (allyl)tricarbonylcobalt as a neutral molecule, in the gas", "ligands": {"allyl": "allyl", "CO": "carbonyl"}, "about": "Each species is calculated as one uncharged molecule in vacuum, in its lowest form found, whatever its form in a real solid, liquid or vapour. Molecules are chosen to fill series, and some have never been made.", "series": ["Loss of CO from M(allyl)(CO)3 as a neutral molecule, in the gas"], "method": {"program": "The DFT code, in Gaussian basis sets, with all electrons and scalar relativity (X2C).", "structures": "Shapes, conformers and spins were searched with the learned potential OrbMol-v2. The lowest few of each spin were then relaxed in PBE0-D3(BJ), which also gave the harmonic vibrations. That used x2c-TZVPPall on C and H, and the energies' basis on other atoms.", "energies": "Single points on those structures, each with a search for lower electronic states, in x2c-TZVPPall (quadruple zeta from K on) with added diffuse functions, and with no counterpoise correction. Open shells are unrestricted, and so is a singlet where that lowers it. Each species has the spin that is lowest in ωB97M-V, which is the main method. ωB97M(2) is a double hybrid. Its second-order term can fail badly for a partly filled d shell, above all in the first row.", "CCSD(T)": "On restricted Hartree–Fock orbitals, in x2c-TZVPPall, plus MP2's change on going to x2c-QZVPPall with added diffuse functions. Hf to Hg instead have cc-pwCVTZ-PP and cc-pwCVQZ-PP, with core potentials. The valence is correlated, with any shells just under it, and the rest is frozen. It isn't extrapolated to a complete basis.", "thermal_terms": "An ideal gas at 1 bar, of rigid rotors with PBE0-D3(BJ)'s unscaled harmonic vibrations. The entropy of modes under about 100 cm⁻¹ is damped by Grimme's formula. Only one conformer counts, so entropies and free energies of floppy molecules are rough. All the methods share these terms, and the spin–orbit shift.", "charges_and_bond_orders": "Intrinsic charges and spin populations come from the DFT code's own form of intrinsic atomic orbitals, and bond orders are Wiberg–Mayer indices in similar orbitals.", "spin_orbit_coupling": "Only degenerate radicals' first-order lowering is counted, from their PBE0 orbitals, or for a free atom from the DFT code's built-in PBE atom."}, "check_against_measurements": "On 25 measured binding enthalpies of neutral ligands (mostly CO on transition metals, and amines and ethers on group 13), ωB97M-V is off by a mean of 13 kJ/mol (12%), and misses the marks that were set beforehand. Its changes between like molecules are 52% off, and 23 of the 27 clear ones have the right sign. The other methods' mean errors are PBE0-D3(BJ) 14% (a miss), r²SCAN-D4 17% (a miss), ωB97M(2) 27% (a miss), CCSD(T) 9.9% on 18. CCSD(T)'s leaves out 2 cases with a free Cu atom or opposed spins, withheld by a rule made after this check showed that such values can be far off.", "check_of_the_search": "Of 139 random reactions that were searched again, with 2.5 times the effort and other random starts, 0 of 263 species and 2 of 32 saddles came out over 4 kJ/mol lower. The largest fall in a barrier was 41 kJ/mol (13%). The reaction enthalpies moved by a mean of 0.1 kJ/mol (0.04%). That leaves out 1 whose repeat hadn't ended.", "doubts": ["Some of these results are doubtful; see the notes after them."], "products_less_reactants": {"enthalpy_at_298_K_kJ_per_mol": {"ωB97M-V": 85.2, "PBE0-D3(BJ)": 103.1, "r²SCAN-D4": 132.4, "ωB97M(2)": 156.4, "CCSD(T)": 107.9}, "agreement": "The 5 values agree on its sign. They span 71 kJ/mol, or 84% of ωB97M-V's.", "its_parts_kJ_per_mol": {"ωB97M-V electronic energy": 93.1, "spin–orbit shift": 0.0, "PBE0-D3(BJ) zero-point energy": -10.7, "heating to 298 K": 2.8}, "PBE0-D3(BJ)_entropy_at_298_K_J_per_mol_K": 154, "ωB97M-V_Gibbs_energy_at_1_bar_kJ_per_mol": {"298 K": 39, "500 K": 7, "700 K": -25}, "D3(BJ)_dispersion's_part_of_PBE0's_value_kJ_per_mol": 9.0}, "the_broken_bond_in_PBE0-D3(BJ)": {"ligand": "CO", "distances_Å": {"Co–C": 1.797}, "bond_order": 0.64, "relaxed_force_constant_N_per_m": 248, "ligand's_intrinsic_charge_e": -0.16, "ligand's_Bader_charge_e": -0.16, "electronic_energy_to_part_the_unrelaxed_fragments_kJ_per_mol": 164, "their_relaxation_afterwards_kJ_per_mol": {"the rest": -52, "the ligand": -1}}, "ceilings_on_the_rate": {"method": "A rough ceiling, as no path was searched: the equilibrium constant, times the rate at which the two products would rejoin if every collision of hard spheres 5 Å across did so, and at most kT/h. A barrier to rejoining, a change of spin or the need to line up makes the real rate lower, perhaps by powers of ten. It's the forward rate alone, in the high-pressure limit, so a small molecule at a reactor's pressure can be far slower, and a surface far faster. The rates aren't checked against measurements, and an error of 10 kJ/mol changes one 8-fold at 300 °C. The methods share their entropies, whose error can be tenfold too, and isn't in the spread.", "200 °C": {"log10_of_the_rate_per_s": {"ωB97M-V": 8.7, "PBE0-D3(BJ)": 6.7, "r²SCAN-D4": 3.4, "ωB97M(2)": 0.8, "CCSD(T)": 6.1}, "spread_across_methods_in_powers_of_ten": 7.9, "in_ωB97M-V": {"set_by": "the products' parting", "ΔH_kJ_per_mol": 84, "log10_of_the_prefactor_of_exp(−ΔH/RT)_per_s": 18.0}}, "300 °C": {"log10_of_the_rate_per_s": {"ωB97M-V": 10.3, "PBE0-D3(BJ)": 8.7, "r²SCAN-D4": 6.0, "ωB97M(2)": 3.8, "CCSD(T)": 8.2}, "spread_across_methods_in_powers_of_ten": 6.5, "in_ωB97M-V": {"set_by": "the products' parting", "ΔH_kJ_per_mol": 83, "log10_of_the_prefactor_of_exp(−ΔH/RT)_per_s": 17.9}}, "400 °C": {"log10_of_the_rate_per_s": {"ωB97M-V": 11.4, "PBE0-D3(BJ)": 10.0, "r²SCAN-D4": 7.8, "ωB97M(2)": 5.9, "CCSD(T)": 9.7}, "spread_across_methods_in_powers_of_ten": 5.5, "in_ωB97M-V": {"set_by": "the products' parting", "ΔH_kJ_per_mol": 83, "log10_of_the_prefactor_of_exp(−ΔH/RT)_per_s": 17.8}}}, "species": [{"species": "Co(allyl)(CO)3", "name": "(allyl)tricarbonylcobalt", "formula": "C6H5CoO3", "spin": "singlet", "spins_tried": ["singlet", "triplet"], "starts_relaxed": {"by the learned potential": 30, "by DFT, until clearly higher": 2}, "in_PBE0-D3(BJ)": {"bonds_to_the_centre": [{"ligand": "allyl", "count": 1, "binds": "by 3 of its 3 possible donor atoms", "distances_Å": {"Co–C": [1.987, 2.069, 2.07]}, "sum_of_those_bonds'_orders": 1.12, "ligand's_intrinsic_charge_e": -0.24}, {"ligand": "CO", "count": 2, "distances_Å": {"Co–C": 1.755}, "bond_order": 0.78, "relaxed_force_constant_N_per_m": 296, "ligand's_intrinsic_charge_e": -0.14}, {"ligand": "CO", "count": 1, "distances_Å": {"Co–C": 1.797}, "bond_order": 0.64, "relaxed_force_constant_N_per_m": 248, "ligand's_intrinsic_charge_e": -0.16}], "angles_degrees": {"C–Co–C": [96, 107], "C–Co–allyl": [109, 118]}, "centre's_charge_e": {"intrinsic": 0.68, "Bader": 0.58}, "dipole_moment_D": 2.04, "highest_filled_level_eV": -6.67, "orbital_gap_eV": 5.75, "zero_point_energy_kJ_per_mol": 255.3, "entropy_at_298_K_J_per_mol_K": 425, "strongest_harmonic_infrared_bands_[cm⁻¹,km/mol]": [[560, 91], [602, 69], [624, 37], [2111, 1937], [2166, 526]], "atoms_Å": "Co 0.000 0.000 0.000; C -1.640 -1.255 0.131; C -1.523 -0.373 1.221; C -1.565 1.000 0.913; H -1.487 -2.316 0.284; H -2.296 -1.002 -0.693; H -1.222 -0.722 2.201; H -2.217 1.351 0.122; H -1.351 1.727 1.686; C 1.150 1.079 0.770; O 1.874 1.801 1.271; C -0.239 0.590 -1.681; O -0.358 0.964 -2.748; C 1.068 -1.390 -0.088; O 1.737 -2.308 -0.159"}}, {"species": "Co(allyl)(CO)2", "name": "(allyl)dicarbonylcobalt", "formula": "C5H5CoO2", "spin": "singlet", "spins_tried": ["singlet", "triplet"], "starts_relaxed": {"by the learned potential": 50, "by DFT, until clearly higher": 2}, "in_PBE0-D3(BJ)": {"bonds_to_the_centre": [{"ligand": "allyl", "count": 1, "binds": "by 3 of its 3 possible donor atoms", "distances_Å": {"Co–C": [2.013, 2.026, 2.028]}, "sum_of_those_bonds'_orders": 1.0, "ligand's_intrinsic_charge_e": -0.29}, {"ligand": "CO", "count": 2, "distances_Å": {"Co–C": 1.731}, "bond_order": 0.93, "relaxed_force_constant_N_per_m": 332, "ligand's_intrinsic_charge_e": -0.1}], "angles_degrees": {"C–Co–C": [99], "C–Co–allyl": [130]}, "centre's_charge_e": {"intrinsic": 0.49, "Bader": 0.57}, "dipole_moment_D": 2.33, "highest_filled_level_eV": -6.35, "orbital_gap_eV": 4.54, "zero_point_energy_kJ_per_mol": 231.2, "entropy_at_298_K_J_per_mol_K": 382, "strongest_harmonic_infrared_bands_[cm⁻¹,km/mol]": [[580, 91], [641, 87], [941, 16], [2090, 1125], [2144, 819]], "atoms_Å": "Co 0.000 0.000 0.000; C -1.255 1.528 -0.439; C -1.314 0.538 -1.427; C -0.135 0.074 -2.022; H -0.506 2.316 -0.503; H -2.139 1.775 0.133; H -2.211 -0.070 -1.504; H -0.160 -0.795 -2.666; H 0.693 0.759 -2.194; C -0.089 0.265 1.708; O -0.160 0.442 2.833; C 1.128 -1.313 -0.013; O 1.864 -2.184 -0.034"}}, {"species": "CO", "name": "carbon monoxide", "formula": "CO", "smiles": "[C-]#[O+]", "spin": "singlet"}], "notes_on_the_results": {"doubts": ["CCSD(T) is unsure for Co(allyl)(CO)3, whose T1 diagnostic is 0.050.", "CCSD(T) is unsure for Co(allyl)(CO)2, whose T1 diagnostic is 0.051."]}, "run_times": ["search over shapes, conformers and spins, with the learned potential OrbMol-v2, 3 runs (2 to 15 atoms): 11 to 155 s each on 4 vCPUs (AMD EPYC, Intel Xeon).", "PBE0-D3(BJ) relaxations and vibrations, in the DFT code, 2 runs (13 to 15 atoms): 286 to 331 s each on 8 vCPUs (AMD EPYC).", "single points in four functionals, with PBE0's charges and bond orders, in the DFT code, 2 runs (13 to 15 atoms): 307 to 331 s each on 8 vCPUs (AMD EPYC).", "PBE0-D3(BJ) relaxations and vibrations, in the DFT code (2 atoms): 6 s on 4 vCPUs (AMD EPYC).", "single points in four functionals, with PBE0's charges and bond orders, in the DFT code (2 atoms): 9 s on 4 vCPUs (AMD EPYC).", "CCSD(T) in a triple-zeta basis, and MP2 in a quadruple-zeta one, in the DFT code, 2 runs (13 to 15 atoms): 349 to 786 s each on 16 vCPUs (AMD EPYC).", "CCSD(T) in a triple-zeta basis, and MP2 in a quadruple-zeta one, in the DFT code (2 atoms): 3 s on 4 vCPUs (AMD EPYC).", "PBE0-D3(BJ) single points of the two unrelaxed fragments, in the DFT code (13 atoms): 41 s on 4 vCPUs (AMD EPYC)."]}